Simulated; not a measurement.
{"formula": "RbUSeS", "space_group": "R3m", "property": "magnetic ground state among collinear orders", "method": {"name": "r²SCAN+rVV10", "program": "dft", "known_error": "On compounds of Ce, Yb and the actinides in our tests, it told rightly whether a magnet has a net moment or is an antiferromagnet in 29 of 41, and gave moments to 30 of 43 that have no magnetic order. Its competing phases and elements may have used any of our builds. Put on one zero, their energies agreed within 0.13 meV per atom in nine of ten, but about one magnetic run in fifty ended in another state."}, "notes": ["The moments are spins alone, and a site's is that within a sphere whose radius is about 0.4 of its atom's shortest bond.", "The values with spin–orbit coupling rest on a further run, with no atom moved and the spins started along c. All the others leave it out. A small change in an actinide's spin doesn't show that the coupling matters little.", "The polarisation is averaged over about 0.1 eV.", "A partly filled 5f shell has several states in r²SCAN, and a calculation can end in one that is up to 0.1 eV per atom above the lowest, with another gap and another ranking of the magnetic orders.", "The moments on uranium are the spins alone, without the orbital moment, which opposes the spin and is usually as large or larger. The real moments on uranium, and their order, may be quite different, or they may vanish.", "r²SCAN+rVV10 can give a metal moments that are too large, or that the real one lacks, and can choose the wrong order."], "caution": "Some of these results are doubtful; see the notes after them.", "structure": {"cell": {"a": 4.173, "c": 23.883}, "sites": [["Rb", "3a", 0, 0, 0], ["U", "3a", 0, 0, 0.1742], ["Se", "3a", 0, 0, 0.7697], ["S", "3a", 0, 0, 0.5708]], "relaxed_in": "r²SCAN+rVV10", "starting_structure": "a calculated one from the Alexandria database"}, "values": {"magnetic_order": "ferromagnetic", "kind_of_order_is_decided_in_this_method": false, "net_moment_μB_per_formula_unit": 3.0, "magnetisation_T": 0.29, "site_moments_μB": {"U": 2.58, "Se": -0.04}, "spin_polarisation_at_fermi_level_percent": 100, "whole_band_gap_of_the_insulating_spin_eV": 3.08, "with_spin_orbit": {"sizes_of_spin_moments_μB": {"U": 2.43}, "net_spin_moment_μB_per_formula_unit": 2.89}, "without_it_on_the_same_k_points": {"sizes_of_spin_moments_μB": {"U": 2.58}, "net_spin_moment_μB_per_formula_unit": 3.0}, "list_of_orders": [{"order": "parallel spins", "energy_meV_per_magnetic_atom": 0}, {"order": "spins opposed in none of the U–U pairs at 4.17 Å, none at 7.23 Å and all at 8.32 Å", "energy_meV_per_magnetic_atom": 0.4}, {"order": "spins opposed in 1/3 of the U–U pairs at 4.17 Å, 2/3 at 7.23 Å and 5/6 at 8.32 Å", "energy_meV_per_magnetic_atom": 15.2}, {"order": "spins opposed in 2/3 of the U–U pairs at 4.17 Å, 2/3 at 7.23 Å and 2/3 at 8.32 Å", "energy_meV_per_magnetic_atom": 41}]}, "ground_state": {"method": "r²SCAN+rVV10", "program": "dft", "energy_above_hull_meV_per_atom": 25}, "notes_on_the_results": {"notes": ["By their coarse meshes of k-points, the list's energies can be several meV off.", "The magnetic order is undecided, since the lowest states are too close to rank with confidence. One of them has opposed spins and no net moment, and the values are for another.", "This is the lowest state found from seven collinear starts. The list's distances and energies, per U, are from rougher runs with fewer k-points, on the structure relaxed from parallel spins. With the full k-points, and relaxed only where that promised a gain, the best other state lies 0.6 meV per U higher. The list leaves out further states, from +42 up.", "It is a half-metal, with its gap in the minority spin. r²SCAN puts the filled 5f levels of uranium too high and the empty ones too low, which can close a gap, and then makes its magnetic order and spin polarisation unreliable.", "The ground state's bands, in r²SCAN+rVV10, touch or overlap only slightly, and that functional can close a real gap.", "Spin–orbit coupling takes the ground state's density of states at the Fermi level from 0.10 to 0.13 per eV per atom."]}}